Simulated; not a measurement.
{"formula": "CaAl2Te4", "space_group": "P4/nbm", "property": "point defect", "of": {"defect": "Al on Ca's site"}, "method": {"name": "r²SCAN+rVV10 supercell at one k-point, searched from several starting structures in PBEsol, corrected for its size, and set against HSE06's band edges", "program": "VASP 6.6.1, with our DFT code for the band edges and the permittivity, and pydefect 0.10.1 for the correction"}, "notes": ["Charges from +1 to −1 were calculated, in a supercell of 56 atoms whose images lie 13.2 Å apart. There, at one mean-value k-point, away from Γ, VASP relaxed 13 defect structures with PBEsol, and then, with r²SCAN+rVV10, the best at each charge that the defect held. A relaxation stops, often at its first step in the second functional, once it is predicted to gain under 4 meV more in the first or 8 meV in the second, and that gain is counted. One that runs out of steps may have up to 50 meV left. The size correction (after Kumagai and Oba) uses a static permittivity of 12.2 to 12.9 by axis.", "The remaining notes are on the crystal's structure and ground state.", "The gap in r²SCAN+rVV10 is typically 20 to 30% too narrow, by our tests.", "With spin–orbit coupling a gap in r²SCAN+rVV10 is usually too narrow, so it needn't be nearer the real one than the gap without."], "caution": "Some of these results are doubtful; see the notes after them.", "values": {"host_band_gap_eV": 1.98, "stable_charges": [1, 0, -1], "transition_levels": [{"charges": "+1/0", "above_valence_band_eV": 0.79, "below_conduction_band_eV": 1.19}, {"charges": "0/-1", "above_valence_band_eV": 1.0, "below_conduction_band_eV": 0.98}], "formation_energy_with_fermi_level_at_valence_band_top_eV": {"+1": 0.9, "0": 1.69, "-1": 2.69}, "formation_energy_with_fermi_level_in_mid_gap_eV": 1.69, "growth_for_these_energies": {"favours_the_defect": "most", "chemical_potentials_from_elements_at_0_K_eV": {"Al": -0.2, "Ca": -3.11}, "in_equilibrium_with": ["the phases into which the crystal would decompose, in its place", "solid Al₂Te₃ from the Materials Project", "solid CaTe from the Materials Project", "solid Al₇Te₁₀ from the Materials Project"]}, "opposite_growth": {"chemical_potentials_from_elements_at_0_K_eV": {"Al": -1.31, "Ca": -3.85}, "in_equilibrium_with": ["the phases into which the crystal would decompose, in its place", "elemental Te", "solid Al₂Te₃ from the Materials Project", "solid CaTe from the Materials Project"], "adds_to_formation_energy_eV": 0.37}, "unpaired_electrons": {"+1": 0, "0": 1, "-1": 0}, "capture_of_a_carrier": {"charge_before": -1, "captures": "hole", "zero_phonon_line_eV": 1.0, "relaxation_energy_eV": 0.44, "mean_phonon_energy_meV": 10, "huang_rhys_factor": 43.1, "classical_barrier_to_nonradiative_capture_eV": 0.18, "emission_peak_if_radiative_eV": 0.56, "emission_width_at_300_K_eV": 0.36}}, "structure": {"origin_choice": 2, "cell": {"a": 8.08, "c": 6.703}, "sites": [["Ca", "2a", 0.25, 0.25, 0], ["Al", "2c", 0.75, 0.25, 0], ["Al", "2d", 0.75, 0.25, 0.5], ["Te", "8m", 0.0725, 0.9275, 0.2474]], "relaxed_in": "r²SCAN+rVV10", "starting_structure": "a calculated one, made by putting other elements into a structure from the Materials Project or the Crystallography Open Database and relaxing it with the learned potential PET-OMat"}, "ground_state": {"method": "r²SCAN+rVV10", "program": "our DFT code", "energy_above_hull_meV_per_atom": 7, "magnetic_order": "none"}, "notes_on_the_results": {"notes": ["Aligned by the mean electrostatic potential, HSE06's valence-band top lies 0.25 eV below r²SCAN+rVV10's, and its conduction-band bottom 0.05 eV above r²SCAN+rVV10's, whose gap is 1.69 eV with the supercell's settings. These values leave out spin–orbit coupling, which narrows the ground state's gap by 0.12 eV. Unless it is said below, a deep level stays put while those edges move, so its depth changes by that edge's shift.", "At a charge of +1, it has 4 Te at 2.79 Å, where Ca had 8 Te at 3.41 Å and 4 Al at 4.04 Å (of which 4 Al are now 4.34 Å away and 4 Te are now 4.52 Å away), and lies 1.6 Å off the site. At a charge of 0, with one unpaired electron and 45% of the atoms' spin on one Al, it has 4 Te at 2.95 Å and 4 Al at 4.14 Å, where Ca had 8 Te at 3.41 Å and 4 Al at 4.04 Å (of which 4 Te are now 4.01 Å away), and lies 1.0 Å off the site. At a charge of −1, it has 8 Te at 3.39 to 3.42 Å and 4 Al at 4.01 Å, where Ca had 8 Te at 3.41 Å and 4 Al at 4.04 Å.", "These energies put the crystal 7 meV per atom above its competing phases of other formulas, which is within the functional's error, so it is taken as level with them, which narrows the chemical potentials' range or fixes them.", "At a charge of −1 the defect can capture a hole from the valence-band top, which frees 1.00 eV. The atoms then move, by 8.2 amu^½ Å in mass-weighted distance, and give 0.44 eV to phonons, so the emission peaks at 0.56 eV. Of that relaxation, 0.08 eV is the correction for the cell's size, mostly for the ions' polarisation beyond it. The motion and its forces are only those within the cell. By the forces that set off that motion, the phonons' mean energy is 10 meV, and so the Huang–Rhys factor is 43. That makes the band 0.16 eV wide at half its height in the cold, and 0.36 eV at 300 K. The two states' parabolas cross 0.18 eV up, which is the classical barrier to capture without light. Any error in HSE06's gap passes into these energies. Stiff modes rule the phonons' mean energy, so the Huang–Rhys factor is a lower bound. In our tests in GaN, this method's emission peaks were 0.15 to 0.9 eV too low.", "The charge 0 is stable by only 0.11 eV, which is within this method's error, so it may not be stable at all. Only the nearest neighbours are listed, so longer bonds may be left out."], "on_the_method": {"known_error": "This sort of defect wasn't checked systematically, but donors' levels deeper than 0.1 eV were 0.4 eV from measured ones on average, and anion vacancies' 0.6 eV; formation energies were 0.5 eV off for Schottky and Frenkel pairs, nearly all in halides, and a like calculation of neutral oxygen vacancies was 0.8 eV off."}}, "run_times": {"this_property": ["Our DFT code, r²SCAN single point, 2 runs (14 atoms): 10 s (24 k-points) and 15 s (96 k-points) on 4 vCPUs (AMD EPYC).", "Our DFT code, r²SCAN single point with band energies (14 atoms, 24 k-points, bands at 53 k-points): 12 s on 16 vCPUs (AMD EPYC).", "Our DFT code, r²SCAN single point with band energies (14 atoms, 24 k-points, bands at 28 k-points): 20 s on 4 vCPUs (AMD EPYC).", "Our DFT code, HSE06 single point with band energies (14 atoms, 36 k-points, bands at 1 k-point): 53 s on 16 vCPUs (AMD EPYC).", "Our DFT code, r²SCAN single point with band energies (14 atoms, 54 k-points, bands at 4 k-points): 14 s on 4 vCPUs (Intel Xeon).", "Our DFT code, r²SCAN DFPT Γ-point phonons, permittivity and Born charges with their ground state (14 atoms, 36 k-points, further k-points of its own for the field's response): 1.8 min on 16 vCPUs (Intel Xeon).", "pydefect, finite-size charge corrections, 12 runs: 2 to 4 s each on 4 vCPUs, summing to 40 s.", "Its runs, timed or not, include those on the perfect crystal, and any on an element, but not those behind its hull of competing phases."]}}